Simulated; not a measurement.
{"formula": "ScInGa2", "space_group": "P4/mmm", "property": "optical response and colour of a metal", "method": {"name": "r²SCAN", "program": "dft", "known_error": "In our tests on 21 metals, its reflectance near 633 nm missed the measured one by 4 percentage points in the median, but by 19 to 28 in copper, TiN and AuAl₂, and in an earlier test by 38 in VN."}, "notes": ["The spectrum is that of independent particles, without local fields or spin–orbit coupling. The free electrons' damping isn't calculated, but taken as 0.1 eV. The transitions between bands are smeared by 0.1 eV, and their lifetimes, which would smooth peaks and dips, are left out.", "A reflectance is a flat surface's at normal incidence, and the colour is that of its mirror reflection in daylight. They and ε are means over polarisations. The film is free-standing and has that mean ε, and the sunlight is AM1.5G. The sphere is far smaller than the wavelength, and a value for a range is a mean over photon energy.", "The lowest plasmon is taken as the first energy at which ε₁ rises through zero with an ε₂ under 2, or under 5 if that zero is sharp. The strongest peak of energy loss can lie far higher. Over 8 eV ε₁ often grazes zero, so the plasmon can be many eV wide, and another zero could have counted. Its energy hasn't been tested against measurement."], "values": {"unscreened_plasma_energy_of_free_electrons_eV": 6.47, "least_unscreened_plasma_energy_over_polarisations_eV": 6.23, "polarisation_of_plasmon_and_onset": "along c", "lowest_plasmon_eV": 13.63, "interband_onset_eV": null, "reflectance_percent": {"450 nm": 66, "550 nm": 72, "633 nm": 71, "650 nm": 70}, "permittivity_at_633_nm": {"ε1": -15, "ε2": 36}, "interband_ε2": {"0.5 eV": 33, "0.75 eV": 14, "1 eV": 26, "1.25 eV": 40, "1.5 eV": 41, "2 eV": 34, "3 eV": 13, "5 eV": 8.3}, "plasmonic_quality_−ε1/ε2_at_633_nm": 0.42, "colour_CIELAB": {"L*": 88, "a*": -2, "b*": 4, "C*": 4}, "sunlight_absorbed_by_an_opaque_piece_percent": 31, "daylight_through_a_10_nm_film_percent": 14, "width_of_hyperbolic_range_eV": 0.0, "absorption_of_a_small_sphere_in_water_um2_per_um3": {"400 to 700 nm": 12, "700 to 1350 nm": 3.6}, "mean_interband_ε2_from_800_to_2500_nm": 29}, "structure": {"cell": {"a": 4.282, "c": 4.122}, "sites": [["Sc", "1a", 0, 0, 0], ["In", "1c", 0.5, 0.5, 0], ["Ga", "2e", 0, 0.5, 0.5]], "relaxed_in": "r²SCAN", "starting_structure": "a calculated one from the Alexandria database"}, "ground_state": {"method": "r²SCAN", "program": "dft", "energy_above_hull_meV_per_atom": 38, "magnetic_order": "none"}, "notes_on_the_results": {"notes": ["The free electrons' plasma energy is 6.47 eV (6.2 across c and 6.9 along c). The plasmon is given for light polarised along c, where the crystal conducts best. That polarisation's ε₁ first rises through zero at 1.06 eV, but with an ε₂ of 32 that is too damped to count as a plasmon. The lowest zero that is sharp, or has little loss, is the plasmon at 13.63 eV.", "Up to 8 eV, the mean ε₂ of the transitions between bands has local peaks of 42 at 1.5 eV and 14 at 4.1 eV. For light polarised along c, the ε₂ of the transitions between bands is already over 1 at 0.3 eV, the lowest energy that is looked at, so no onset is given. A clear window, in which it stays under 1 just above the plasmon, is looked for only where the plasmon lies under 5 eV.", "At 633 nm, depending on the polarisation, it reflects 71% across c and 69% along c, a contrast of 3 points by the unrounded values.", "The absorption of a small sphere of it in water has no strong, clear peak between 0.5 and 5 eV, but rises to 53 μm² per μm³ by 5 eV. The sphere's plasmon needs ε₁ near −3.5 and a small ε₂.", "From 1.38 eV to 1.50 eV, ε₁ is negative for one polarisation and positive for another. But to count as hyperbolic it has to be larger in size than ε₂ in both, and no such range is 0.05 eV wide. Within that stretch it comes nearest at 1.44 eV, where ε is −4.6 + 46i across c and 0.76 + 38i along c."]}, "run_times": {"this_property": ["r²SCAN single point with independent-particle optics (4 atoms, 768 k-points, 384-point k-mesh for the optics, 54 bands, k·p interpolation between the k-points): 25 s on 4 vCPUs (AMD EPYC)."]}}